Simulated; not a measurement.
{"formula": "Cs2CeCl6", "space_group": "P-3m1", "property": "surface energy and band edges", "of": {"face": "(0 0 0 1)", "termination": "Cs, with 3 Cl at 0.12 Å beneath it as cut"}, "method": {"name": "r²SCAN+rVV10 on a slab, with HSE06 for the band edges that are marked so", "program": "dft", "known_error": "In our tests on ten faces, ionisation energies were on average 0.4 eV off in HSE06 and 0.8 in r²SCAN, and up to 1.1 and 1.7 too low (MgO), and seven faces' affinities 0.3 and 0.4 eV off on average, and up to 0.9 and 1.2; the surface energy is untested."}, "notes": ["The cut breaks 12.6 Cs–Cl (3.62 Å) bonds per nm², for the two new faces together.", "The slab is bare and stoichiometric. A learned potential (PET-OMat) chose its cut and starting positions, from which r²SCAN+rVV10 relaxed it, with its middle held. A reconstruction may have been missed.", "The remaining notes are on the crystal's structure and ground state.", "The gap of a halide in r²SCAN+rVV10 is typically 25 to 35% too narrow, by our tests."], "values": {"surface_energy_J_per_m2": 0.16, "ionisation_energy_eV": 7.22, "electron_affinity_eV": 5.36, "ionisation_energy_hse06_eV": 7.78, "electron_affinity_hse06_eV": 4.57, "gap_at_face_eV": 1.86, "tensile_surface_stress_averaged_over_directions_N_per_m": 0.0, "outer_atoms_move_out_from_slab_middle_A": {"Cs": -0.15}}, "structure": {"cell": {"a": 7.43, "c": 5.969}, "sites": [["Cs", "2d", "1/3", "2/3", 0.2633], ["Ce", "1a", 0, 0, 0], ["Cl", "6i", 0.1696, 0.8304, 0.757]], "relaxed_in": "r²SCAN+rVV10", "starting_structure": "a calculated one from the Materials Project", "slab": {"atoms": 36, "thickness_A": 23.9, "surface_cell": {"a": 7.43, "b": 7.43, "gamma": 120.0}}}, "ground_state": {"method": "r²SCAN+rVV10", "program": "dft", "energy_above_hull_meV_per_atom": 0, "magnetic_order": "none"}, "run_times": {"this_property": ["The learned potential PET-OMat, first guess at the structure, which DFT may not use (9 atoms): 8 s on 4 vCPUs (AMD EPYC).", "The learned potential PET-OMat, screening and relaxations of candidate slabs, 3 runs (at most 128 atoms): from 32 s (1 face) to 2.6 min (12 faces) on 16 vCPUs, summing to 3.7 min.", "r²SCAN+rVV10 relaxation in a fixed cell, 6 runs (9 k-points, cell with vacuum): from 13 s (36 atoms, 2 steps) to 26 s (27 atoms, 5 steps) on 16 vCPUs, summing to 1.9 min.", "r²SCAN+rVV10 single point, 8 runs: from 10 s (9 atoms, 45 k-points) to 37 s (27 atoms, 9 k-points, cell with vacuum) on 4 vCPUs (Intel Xeon), summing to 3.0 min.", "r²SCAN+rVV10 single point, 4 runs (cell with vacuum): from 10 s (36 atoms, 9 k-points) to 19 s (45 atoms, 9 k-points) on 16 vCPUs (AMD EPYC), summing to 59 s.", "r²SCAN+rVV10 single point with band energies, 3 runs (cell with vacuum): from 14 s (36 atoms, 9 k-points, bands at 7 k-points) to 31 s (45 atoms, 9 k-points, bands at 15 k-points) on 16 vCPUs, summing to 70 s.", "r²SCAN+rVV10 single point with band energies (9 atoms, 36 k-points, bands at 1 k-point): 9 s on 4 vCPUs (Intel Xeon).", "HSE06 single point with band energies (9 atoms, 36 k-points, bands at 1 k-point): 45 s on 16 vCPUs (AMD EPYC).", "HSE06 single point, 3 runs (cell with vacuum): from 1.9 min (18 atoms, 6 k-points) to 6.8 min (27 atoms, 4 k-points) on 16 vCPUs (AMD EPYC), summing to 11 min.", "Together these used 5.4 vCPU-hours.", "These runs were for 3 cuts of its faces together."]}}